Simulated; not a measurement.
{"formula": "Zn2TaN3", "space_group": "Cmc2_1", "property": "piezoelectric response", "method": {"name": "r²SCAN, from the Berry phases and stresses of strained cells, the Born charges and the vibrations at Γ, at 0 K", "program": "dft", "known_error": "In our tests of r²SCAN on three crystals like wurtzite, d₃₃ was 2 to 20% from the measured one, and a soft crystal's coefficients, or those whose electrons' and atoms' parts largely cancel, can be much further off."}, "notes": ["The coefficients are the independent ones of one domain, in Voigt's notation, with x along a and y in the plane of a and b. e is for a held strain, and d for a free crystal.", "The values leave out spin–orbit coupling.", "The remaining notes are on the crystal's structure and ground state.", "The gap in r²SCAN is typically 20 to 30% too narrow, by our tests."], "values": {"largest_longitudinal_e_C_per_m2": 0.75, "largest_longitudinal_d_pC_per_N": 5.2, "largest_shear_d_pC_per_N": 8.0, "size_of_hydrostatic_d_pC_per_N": 0.6, "largest_longitudinal_g_mV_m_per_N": 44.7, "largest_thickness_coupling_k2_percent": 2.0, "largest_shear_thickness_coupling_k2_percent": 3.4, "largest_clamped_film_e31f_C_per_m2": 0.75, "largest_harvesting_figure_GPa": 4.9, "e_C_per_m2": {"e15": -0.14, "e24": -0.26, "e31": -0.04, "e32": -0.37, "e33": 0.75}, "d_pC_per_N": {"d15": -2.5, "d24": -4.4, "d31": -0.8, "d32": -3.9, "d33": 5.2}, "elastic_constants_GPa": {"C11": 234, "C12": 109, "C13": 108, "C22": 244, "C23": 126, "C33": 253, "C44": 58.3, "C55": 55.9, "C66": 58.8}}, "structure": {"cell": {"a": 9.797, "b": 5.733, "c": 5.377}, "sites": [["Zn", "8b", 0.172, 0.1617, 0], ["Ta", "4a", 0, 0.3299, 0.4903], ["N", "4a", 0, 0.3462, 0.8588], ["N", "8b", 0.1596, 0.1699, 0.3776]], "relaxed_in": "r²SCAN", "starting_structure": "a calculated one from the Materials Project"}, "ground_state": {"method": "r²SCAN", "program": "dft", "energy_above_hull_meV_per_atom": 0, "magnetic_order": "none"}, "notes_on_the_results": {"notes": ["The longitudinal e is largest in size along c, at +0.75 C/m². Of that, −1.24 comes from the electrons with the atoms held, and +1.99 from the atoms' shifts.", "A plate's most nearly longitudinal thickness vibration has a coupling k² of up to 2.0%, with the plate's normal along c. Along it, the static permittivity with the cell held is 12.6, and the stiffness against stretching is 253 GPa. A shear thickness vibration's k² is up to 3.4%, with the normal along (x, y, z) = (0.00, 0.54, 0.84).", "In a film that its substrate holds in the plane, the transverse coefficient e₃₁,f, which is the charge on its faces for a stretch in the plane, is up to 0.75 C/m² in size, with the film's normal along c. The harvesting figure e₃₁,f²/ε is up to 4.9 GPa, with the normal along c, where the film's relative permittivity is 12.9.", "In size, the largest longitudinal d is 5.2 pC/N, along c. The largest voltage coefficient g of a plate with electrodes on its faces, which is d over the free crystal's permittivity, both along its normal, is 44.7 mV m/N, along c. The largest shear coefficient of any cut is 8.0 pC/N in size, with the field along (x, y, z) = (0.00, 0.53, 0.85), and the shear in a plane that contains the field. The hydrostatic coefficient, which is the polarisation that an equal pressure on all sides gives, is 0.6 pC/N in size. For a field along the polar axis, in whichever sense gives the larger result, the least of the three principal strain coefficients is −3.9 pC/N."]}, "run_times": {"this_property": ["r²SCAN DFPT Γ-point phonons, permittivity and Born charges with their ground state (12 atoms, 90 k-points, 6×6×6 k-mesh for the field's response in a reduced basis): 7.2 min on 16 vCPUs (AMD EPYC).", "r²SCAN single point with Berry-phase polarisation, 7 runs (12 atoms, 5×5×5 k-mesh): 19 to 66 s each on 4 vCPUs, summing to 4.0 min.", "Together these used 2.2 vCPU-hours."]}}